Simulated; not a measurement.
{"formula": "Na3AlSb2", "space_group": "Ibam", "property": "orbital make-up of the electronic states", "method": {"name": "r²SCAN+rVV10, with Löwdin's projections of the states", "program": "our DFT code", "known_error": "In our tests on 61 crystals, our DFT code and VASP agreed within 0.05 eV on a centre and 1 point on a share nine times in ten, but another choice of orbitals often changes a share by 10 to 60% of itself, and typically moves a centre by 0.1 eV, or by 0.3 for an early metal's d and 0.7 for a metal's p."}, "notes": ["Our DFT code projects the states on free atoms' orbitals, made orthogonal by Löwdin's method, and our own script averages over energy, so counts and shares are approximate.", "A shell's centre is the mean energy of the middle 80% of its filled states, over all its element's atoms, and its marks are the means around their 10% and 90% points. Its count includes its share of the bonds, so a formally empty shell has one too.", "Energies are from the valence-band top, and states are counted down to −17 eV. A shell may have gaps between its marks, so its centre is a mean and needn't be a level. Weight in a distant band can pull a mark far out, and the centre too.", "The shares of the highest filled and the lowest empty state are means over any states that are degenerate with them. Those within 0.3 eV can differ, since a flatter band nearby can outweigh that state.", "These states are calculated without spin–orbit coupling, which would split Sb 5p.", "The remaining notes are on the crystal's structure and ground state.", "Without spin–orbit coupling, a narrow gap in r²SCAN+rVV10 of a compound of Sb, Te, Hg or Tl can be too wide as well as too narrow.", "With spin–orbit coupling a gap in r²SCAN+rVV10 is usually too narrow, so it needn't be nearer the real one than the gap without."], "caution": "Some of these results are doubtful; see the notes after them.", "values": {"filled_shells": {"Al 3p": {"electrons_per_atom": 2.0, "centre_eV": null, "lower_mark_eV": null, "upper_mark_eV": -1.2}, "Sb 5s": {"electrons_per_atom": 1.6, "centre_eV": -8.4, "lower_mark_eV": -9.7, "upper_mark_eV": -4.4}, "Sb 5p": {"electrons_per_atom": 4.2, "centre_eV": -1.51, "lower_mark_eV": -3.8, "upper_mark_eV": -0.3}}, "shares_within_0.3_eV_of_the_valence_band_top_percent": {"Sb 5p": 92, "Al 3p": 2, "the rest": 5}, "shares_within_0.3_eV_of_the_conduction_band_bottom_percent": {"Sb 5p": 21, "Al 3p": 10, "Sb 5s": 4, "the rest": 66}, "shares_of_the_highest_filled_state_percent": {"Sb 5p": 94, "Al 3p": 3, "the rest": 2}, "shares_of_the_lowest_empty_state_percent": {"Sb 5p": 19, "Al 3p": 7, "Sb 5s": 4, "the rest": 70}}, "structure": {"cell": {"a": 6.63, "b": 14.864, "c": 6.708}, "sites": [["Na", "4a", 0, 0, 0.25], ["Na", "8j", 0.2433, 0.1772, 0], ["Al", "4b", 0.5, 0, 0.25], ["Sb", "8j", 0.2074, 0.3878, 0]], "relaxed_in": "r²SCAN+rVV10", "starting_structure": "a calculated one from the Alexandria database"}, "ground_state": {"method": "r²SCAN+rVV10", "program": "our DFT code", "energy_above_hull_meV_per_atom": 0, "magnetic_order": "none"}, "notes_on_the_results": {"notes": ["Part of Al 3p lies far down, among the s bands, which pull its lower mark down to −8.8 eV, and can pull its centre too, which comes out at −3.89 eV, so neither is given as a value.", "The rest of the states lies in shells that aren't named, such as most elements' outer s, or in no orbital, as between the atoms. At the conduction-band bottom it is so large that the named shells are a poor description. Most metals' empty p shells aren't projected on, so their neighbours' counts and shares take in part of that weight."]}, "run_times": {"this_property": ["Our DFT code, r²SCAN+rVV10 single point with density of states (12 atoms, 4×4×4 k-mesh, 9×9×9 k-mesh for the density of states): 15 s on 16 vCPUs (AMD EPYC)."]}}